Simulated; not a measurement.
{"formula": "BaCrF6", "space_group": "C2/m", "property": "Raman spectrum", "method": {"name": "harmonic modes at Γ, from force constants by displacements in r²SCAN+U", "program": "The DFT code, with our own scripts for the modes and their symmetries", "known_error": "In our tests on 11 magnets with a gap, ten of them with a U, half of 62 measured Raman lines were met within 1.2%, and nine in ten within 3.8%; none of those crystals had an imaginary mode at Γ."}, "notes": ["Only a few kinds of bond are examined in naming a mode's motion, so it may also stretch others.", "Scattering by magnons is left out.", "A negative frequency is an imaginary one.", "The remaining notes are on the crystal's structure and ground state.", "In our tests on five chlorides and bromides, the gap in r²SCAN with a U was up to 1.5 eV too narrow. We have tested no fluoride, whose gap may be several eV too narrow.", "r²SCAN+U can choose the wrong magnetic order, or give one to a crystal that really has none.", "With a U, an order of the d orbitals can distort a crystal far more than it really does."], "caution": "Some of these results are doubtful; see the notes after them.", "values": {"lines_allowed_by_symmetry": 9, "strongest_line_cm-1": null, "strongest_line_percent_of_area": null, "strongest_line_efficiency_1e-9_per_cm_per_sr": null, "total_efficiency_1e-9_per_cm_per_sr": null, "lines": [{"frequency_cm-1": -33, "symmetry": "Bg", "kinetic_energy_and_motion": "F 100%; turns CrF₆ groups"}, {"frequency_cm-1": 126, "symmetry": "Bg", "kinetic_energy_and_motion": "F 100%; turns CrF₆ groups"}, {"frequency_cm-1": 138, "symmetry": "Ag", "kinetic_energy_and_motion": "F 100%; turns CrF₆ groups"}, {"frequency_cm-1": 289, "symmetry": "Bg", "kinetic_energy_and_motion": "F 100%; bends CrF₆ groups"}, {"frequency_cm-1": 290, "symmetry": "Ag", "kinetic_energy_and_motion": "F 100%; bends CrF₆ groups"}, {"frequency_cm-1": 320, "symmetry": "Ag", "kinetic_energy_and_motion": "F 100%; bends CrF₆ groups"}, {"frequency_cm-1": 448, "symmetry": "Ag", "kinetic_energy_and_motion": "F 100%; stretches Cr–F antisymmetrically"}, {"frequency_cm-1": 482, "symmetry": "Bg", "kinetic_energy_and_motion": "F 100%; stretches Cr–F antisymmetrically"}, {"frequency_cm-1": 617, "symmetry": "Ag", "kinetic_energy_and_motion": "F 100%; stretches Cr–F symmetrically"}], "optical_modes_by_where_symmetry_allows_them": {"Raman": "5Ag + 4Bg", "infrared": "5Au + 7Bu"}}, "structure": {"cell": {"a": 6.433, "b": 7.43, "c": 4.774, "beta": 102.79}, "sites": [["Ba", "2a", 0, 0, 0], ["Cr", "2d", 0, 0.5, 0.5], ["F", "4i", 0.2289, 0, 0.577], ["F", "8j", 0.0949, 0.3299, 0.7697]], "relaxed_in": "r²SCAN+U (U = 1 eV on Cr)", "starting_structure": "a measured one from the Crystallography Open Database"}, "ground_state": {"method": "r²SCAN+U", "program": "dft", "energy_above_hull_meV_per_atom": 0, "magnetic_order": "ferromagnetic", "kind_of_order_is_decided_in_this_method": false}, "notes_on_the_results": {"notes": ["Those differ slightly, which adds to the error of any difference between the runs, and can by itself fail a check.", "The lines' areas aren't calculated. The DFT code gives a magnet's only in a GGA, and in PBEsol without a U this one has no gap, or almost none.", "An imaginary frequency means that in r²SCAN+U the crystal would distort along that vibration. Moving the atoms along the vibration at 33i cm⁻¹ would lower the space group to P-1.", "Its harmonic spectrum, by frozen waves, has a mode of 33i cm⁻¹ at Γ, so the crystal may distort at 0 K, and all of this is for the undistorted structure.", "The remaining notes are on the crystal's structure and ground state.", "The crystal's relaxation began in space group R-3m with 8 atoms in the primitive cell, and didn't keep that symmetry.", "Learned potentials relaxed some other structures of this formula and put them higher, and DFT didn't calculate them, so one may still be lower.", "The magnetic order is undecided, since the lowest states are too close to rank with confidence.", "The gap depends on the order: in r²SCAN+U and on the same k-points, another state, with opposed spins and no net moment, has a gap that is 0.10 eV wider."]}, "run_times": {"this_property": ["r²SCAN+U finite-difference Γ-point phonons with their ground state (8 atoms, 240 k-points, spin-polarised): 4.6 min on 16 vCPUs (AMD EPYC).", "r²SCAN+U finite-difference Γ-point phonons with their ground state (8 atoms, 864 k-points, spin-polarised): 5.3 min on 16 vCPUs (AMD EPYC).", "PBEsol single point (8 atoms, 80 k-points, spin-polarised): 8 s on 4 vCPUs (AMD EPYC).", "Together these used 2.7 vCPU-hours."]}}